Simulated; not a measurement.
{"formula": "CuO", "space_group": "C2/c", "property": "the optical frequencies, with the atoms that move in each", "method": {"name": "lattice dynamics at Γ, starting from the crystal as relaxed in SCAN", "program": "VASP 6.6.1", "run_in": "SCAN", "as_run": ["VASP calculated the vibrations at Γ from displacements in SCAN, for the relaxed crystal, in its magnetic order."], "in_general": "The harmonic frequencies at the zone centre of the primitive cell are calculated in the ground state's own method and magnetic order, for a metal or an insulator. They leave out the longitudinal shift, anharmonicity and the rest of the zone, so they can't show that a crystal is stable. Against 15 or more crystals' measurements, r²SCAN's and HSE06's highest frequency was typically 2 or 3% off, more if soft. Our DFT code gives the force constants, or VASP the forces on displaced atoms, from which our own scripts take them. The scripts impose the crystal's symmetry and the acoustic sum rule, and find the modes."}, "notes": ["VASP calculated the vibrations at Γ from displacements in SCAN, for the relaxed crystal, in its magnetic order."], "structure": {"cell": {"a": 4.076, "b": 4.091, "c": 5.132, "beta": 90.66}, "sites": [["Cu", "4c", 0.25, 0.25, 0], ["O", "4e", 0, 0.0037, 0.25]], "relaxed_in": "SCAN", "starting_structure": "a measured one from the Crystallography Open Database"}, "values": {"lowest_optical_vibration_at_Γ_in_cm⁻¹": 179, "highest_vibration_at_Γ_without_the_longitudinal_shift_in_cm⁻¹": 646}, "notes_on_the_results": {"notes": ["Optical vibrations at Γ in cm⁻¹, each with the element that has the largest share of its kinetic energy: 179 (95% Cu), 179 (95% Cu), 323 (100% Cu), 325 (100% O), 325 (100% O), 510 (75% O), 512 (75% O), 547 (80% O), 646 (100% O). In a polar crystal these are the transverse frequencies.", "Each element's frequency in cm⁻¹, if one of its atoms moved in every primitive cell, all in step, with the other atoms held, as a root mean square over sites and directions: Cu 244 and O 459. That leaves out the forces between an atom and its own copies, the nearest 2.9 Å away, so an atom that moved alone could be far faster. The root mean square of all the frequencies at Γ, with the three acoustic ones as zero, is 367 cm⁻¹."]}, "run_times": {"this_calculation": ["VASP, SCAN forces in one displaced cell for Γ phonons, 24 runs (16 atoms, 128 k-points, spin-polarised): 7.9 to 18 min each on 16 vCPUs, summing to 4.9 h."]}}